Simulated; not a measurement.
{"subject": "SnO₂ with F on 2.08% of the O sites (1.1×10²¹ cm⁻³)", "series": ["Dopants on 2.08% of the O sites of SnO₂ (1.1×10²¹ cm⁻³)", "F on O in SnO₂"], "host": {"name": "SnO₂", "space_group": "P4_2/mnm", "conventional_vectors_ang": {"a": [4.759, 0.0, 0.0], "b": [0.0, 4.759, 0.0], "c": [0.0, 0.0, 3.201]}, "about": "Its lattice was relaxed beforehand in our DFT code, with r²SCAN.", "conduction_edge_at": "Γ", "valence_edge_at": "Γ"}, "cell": {"about": "One neutral dopant in a periodic cell with the undoped lattice, so the dopants form an ordered array, all of them substitutional, with no pairs, clusters or compensating defects. It doesn't show whether so much can be dissolved, or how much of it would be active in a real sample. In particular, one neutral dopant can't form a negative DX centre by taking another's electron.", "formula": "Sn24O47F", "nearest_dopants_apart_ang": 9.5, "vectors_ang": [[0.0, 9.519, 0.0], [-9.519, 0.0, 0.0], [4.759, 4.759, 9.603]]}, "structure": {"method": "r²SCAN in VASP 6.6.1 (our patched build), on a k-mesh of 3×3×3, through Γ, with our own optimiser. PBEsol first relaxed 6 starts with no symmetry in a cell of 72 atoms: the dopant on its site, with its neighbours moved out or in, with a bond broken in either of two ways, and shaken. r²SCAN then relaxed the lowest few there, each with the symmetry that it nearly had, and the best once more with no symmetry and a bond stretched. A form with less symmetry is taken only if it's lower by about 0.03 eV. In r²SCAN, a dopant whose valence differs from the replaced atom's began with a moment, and unless one is given lost it, or was lower without it. A hybrid's own relaxation, which wasn't run, might trap a carrier that this leaves free.", "site": "O site, beside 3 Sn", "point_group": "mm2", "keeps_the_site's_symmetry": true, "dopant's_move_ang": 0.02, "bonds_ang": ["Sn 2.170", "Sn 2.209", "Sn 2.209"], "the_replaced_atom's_bonds_ang": ["Sn 2.058", "Sn 2.067", "Sn 2.067"], "atoms_near_the_dopant_ang": ["F 0.000 0.000 0.000", "Sn -1.534 -1.534 0.000", "Sn 1.014 1.014 1.680", "Sn 1.014 1.014 -1.680", "O 1.836 1.836 0.000", "O -2.335 -0.495 1.572", "O -2.335 -0.495 -1.572", "O -0.495 -2.335 1.572", "O -0.495 -2.335 -1.572", "O -0.511 2.362 1.587", "O 2.363 -0.511 1.587", "O -0.511 2.362 -1.587", "O 2.362 -0.511 -1.587", "O 0.036 0.036 -3.196", "O 0.036 0.036 3.196", "O -2.903 1.873 0.000", "O 1.873 -2.903 0.000", "Sn 3.322 -1.447 0.000", "Sn -1.447 3.322 0.000", "Sn -1.425 -1.425 -3.191", "Sn -1.425 -1.425 3.191", "O -2.941 -2.941 0.000"]}, "lattice_strain": {"method": "r²SCAN in VASP 6.6.1 (our patched build): the doped cell's stress, less the undoped cell's and corrected for the plane waves' cutoff and the forces left on its atoms, over the host's stiffness. This is the strain that would free the cell, to first order, averaged over the dopant's orientations. It includes the free carriers' own effect. The bands below are at the undoped lattice, and the gap's further change is the undoped host's under this strain, in r²SCAN.", "known_error": "Against measured lattices, for 17 dopants in Si, Ge, diamond, GaAs, GaSb and two oxides, the median error in the strain over the dopants' density was 0.25 Å³, or 9%, with every sign right, which passed our check. In those oxides, Nb's in SrTiO₃ was 1% too large, and Sn's in In₂O₃ 37% too small. It has no layered host.", "mean_linear_strain_percent": 0.326, "by_axis_percent": {"across c": 0.285, "along c": 0.408}, "linear_strain_over_the_dopants'_density_ang3": 2.84, "gap's_further_change_eV": -0.117}, "bands": {"method": "Each method is a self-consistent run in VASP 6.6.1 (our patched build) on the structure above, with a Gaussian smearing of 0.08 eV and no spin–orbit coupling. Our own script unfolds its orbitals by projecting them on the host's Bloch states. A doped cell's band edge is where most of the weight of the host's edge state has gone, so the dopant's own states may lie in the gap beyond it. Where the dopant splits degenerate states, an edge or valley is the mean of those that fold onto one k-point of the cell. Changes are from the same cell with no dopant, and an edge's own shift is against the mean potential at the cores of the host's atoms beyond the dopant's neighbours. A share on an atom is that of the weight within all the atoms' spheres. Carriers count as free where over half of their orbital (or 35%, if that gives a whole number of them) lies on the host's few states nearest the edge, or nearly all on its nearest dozen, and the edge itself holds some. Two filled orbitals that share one such state evenly count as one. The plane waves reach 430 eV, with the PAW files F, O_GW and Sn_d. The undoped host's Fermi surface for that many carriers comes from fine k-meshes of its primitive cell, in the same method, at 0 K, and gives the rigid bands' values. The unfolded band's shift and slope at one pair of k-points then give the values with the dopant, and those with the same carriers in a uniform background in its place. Those points lie away from the array's Bragg planes, on HSE06's surface for the nearest of 0.5, 1, 2 or 3 carriers in the cell. An ordered array also slows an orbital just by mixing in the host's states that it folds nearby, as a random alloy wouldn't. So the slope is divided by that which the same mixture of up to 14 of the nearest would have in the rigid bands. The Fermi level and the edges keep the array's repulsion between those states, except among nearly level ones, whose mean is taken. The optical mass is ne²/ε₀ωp², with ωp unscreened, so a measured plasma edge lies lower by about √ε∞. It has no enhancement by phonons. None of these functionals has the carriers' dynamical screening, which narrows a real doped crystal's gap, and only the hybrid has part of their exchange. The absorption edge is the lowest vertical transition that the carriers don't block, whether or not it's allowed, with no excitons or band tails. The band that holds no carriers is taken to shift as its edge does. The array folds host states near the conduction edge onto each other, and the dopant's self-consistent potential mixes them. The scattering potential is the root-mean-square matrix element between those that first become nearly level, about 1.50 eV from the edge and 0.65 Å⁻¹ apart, times the cell's volume. Where a second band is nearly level at the same wavevector, the mean includes the element with it too, which may be zero by symmetry. In the Born approximation the rate of scattering between them goes as its square. It isn't a mobility, and says nothing of scattering between other states. It's left out where the dopant mixes them strongly with further levels.", "known_error": "The masses missed our check against measured plasma energies: for 10 pairs of host and dopant, HSE06's median error was 32%, and the meta-GGAs' 19 to 34%. In HSE06, Mo in In₂O₃ got no mass, and counts as a miss. P in Ge was within 1%, Sn in In₂O₃ about 10% too light, C in GaAs 45% too heavy, and Nb in SrTiO₃ 65% too light. Two labs' masses for Al in ZnO themselves differ by a factor of 1.8. The rise of the absorption edge, or of the Fermi level over the valence edge, missed our check: for 10 donors in oxides and GaN, HSE06's was always above the measured one, by a median of 0.24 eV, or 82%, and the meta-GGAs' by 0.23 to 0.29 eV. It had the right order in 39 of the 41 pairs of one lab's samples that differ by over 0.05 eV. The gap's narrowing by carriers missed our check: for Si in β-Ga₂O₃ and Zn in GaAs, HSE06 gave only about 12% of that inferred from measurements, and the meta-GGAs about 5%. In our tests on F in ZnO and Al in Si, a cutoff of 620 eV with finer grids moved the meta-GGAs' change of gap, Fermi level and mass by at most 1%. For Al in 54 atoms of Si, a finer k-mesh moved HSE06's by 3%, 1% and under 1%. The array's shape matters. For 147 dopants in two shapes of cell, scaled to one concentration, r²SCAN's change of gap differed by a median of 0.012 eV (28% of it), and for one in ten by over 0.04 eV, or more than its own size. Between two shapes of cell, for 120 donors and acceptors in r²SCAN, the dopant's effect on the Fermi level differed by a median of 0.006 eV (2% of its depth), and for one in ten by over 0.04 eV (9%). Its effect on the mass differed by under 4% of the mass for nine in ten.", "HSE06, a screened hybrid": {"k_mesh": "2×2×2, shifted off Γ", "spin": "It was run without spin.", "outcome": "Each dopant gives 1 free electron to the host's conduction band, or 1.1×10²¹ cm⁻³.", "undoped_gap_eV": 2.828, "gap_change_eV": -0.161, "conduction_edge": {"shift_eV": -0.207, "weight_kept_percent": 99, "on_the_dopant_percent": 0.4}, "valence_edge": {"shift_eV": -0.046, "weight_kept_percent": 97, "on_the_dopant_percent": 0.1}, "free_electrons": {"with_the_dopant": {"fermi_level_above_the_conduction_edge_eV": 1.332, "fermi_level_above_the_valence_edge_eV": 3.999, "absorption_edge's_rise_eV": 1.361, "optical_mass_in_electron_masses": 0.382, "unscreened_plasma_energy_eV": 2.04}, "undoped_in_a_uniform_background": {"gap_change_eV": -0.113, "fermi_level_above_the_conduction_edge_eV": 1.356, "absorption_edge's_rise_eV": 1.434, "optical_mass_in_electron_masses": 0.377, "unscreened_plasma_energy_eV": 2.05}, "undoped_with_rigid_bands": {"fermi_level_above_the_conduction_edge_eV": 1.317, "absorption_edge's_rise_eV": 1.507, "optical_mass_in_electron_masses": 0.386, "optical_mass_by_axis": {"across c": 0.416, "along c": 0.338}, "unscreened_plasma_energy_eV": 2.03, "states_at_the_fermi_level_per_eV_cm3": 1.7e+21}}, "band_at_the_fermi_surface": {"slope_over_the_undoped_band's": 1.01, "with_only_the_seven_nearest_put_down_to_the_array": 1.01, "with_the_array's_own_slowing": 1.0, "weight_kept_percent": 98, "on_the_dopant_percent": 0.8, "mostly_in_its_shell": "p", "on_the_replaced_atom_when_undoped_percent": 0.9}, "scattering_potential_for_electrons_eV_ang3": 38.0}, "r²SCAN, a meta-GGA": {"k_mesh": "4×4×4, shifted off Γ", "spin": "It was run without spin.", "outcome": "Each dopant gives 1 free electron to the host's conduction band, or 1.1×10²¹ cm⁻³.", "undoped_gap_eV": 1.787, "gap_change_eV": -0.057, "conduction_edge": {"shift_eV": -0.103, "weight_kept_percent": 99, "on_the_dopant_percent": 0.4}, "valence_edge": {"shift_eV": -0.046, "weight_kept_percent": 97, "on_the_dopant_percent": 0.1}, "free_electrons": {"with_the_dopant": {"fermi_level_above_the_conduction_edge_eV": 1.274, "fermi_level_above_the_valence_edge_eV": 3.004, "absorption_edge's_rise_eV": 1.408, "optical_mass_in_electron_masses": 0.411, "unscreened_plasma_energy_eV": 1.96}, "undoped_in_a_uniform_background": {"gap_change_eV": -0.007, "fermi_level_above_the_conduction_edge_eV": 1.297, "absorption_edge's_rise_eV": 1.481, "optical_mass_in_electron_masses": 0.404, "unscreened_plasma_energy_eV": 1.98}, "undoped_with_rigid_bands": {"fermi_level_above_the_conduction_edge_eV": 1.293, "absorption_edge's_rise_eV": 1.484, "optical_mass_in_electron_masses": 0.405, "optical_mass_by_axis": {"across c": 0.435, "along c": 0.356}, "unscreened_plasma_energy_eV": 1.98, "states_at_the_fermi_level_per_eV_cm3": 1.8e+21}, "rigid_bands'_change_with_spin_orbit_coupling": {"fermi_level's_depth_eV": -0.001, "optical_mass_percent": 0}}, "band_at_the_fermi_surface": {"slope_over_the_undoped_band's": 0.99, "with_only_the_seven_nearest_put_down_to_the_array": 0.99, "with_the_array's_own_slowing": 0.98, "weight_kept_percent": 98, "on_the_dopant_percent": 0.8, "mostly_in_its_shell": "p", "on_the_replaced_atom_when_undoped_percent": 1.0}, "scattering_potential_for_electrons_eV_ang3": 36.0}, "TASK, a meta-GGA made for band gaps": {"k_mesh": "4×4×4, shifted off Γ", "spin": "It was run without spin.", "outcome": "Each dopant gives 1 free electron to the host's conduction band, or 1.1×10²¹ cm⁻³.", "undoped_gap_eV": 2.653, "gap_change_eV": -0.066, "conduction_edge": {"shift_eV": -0.113, "weight_kept_percent": 99, "on_the_dopant_percent": 0.5}, "valence_edge": {"shift_eV": -0.047, "weight_kept_percent": 97, "on_the_dopant_percent": 0.1}, "free_electrons": {"with_the_dopant": {"fermi_level_above_the_conduction_edge_eV": 1.19, "fermi_level_above_the_valence_edge_eV": 3.777, "absorption_edge's_rise_eV": 1.318, "optical_mass_in_electron_masses": 0.419, "unscreened_plasma_energy_eV": 1.95}, "undoped_in_a_uniform_background": {"gap_change_eV": -0.021, "fermi_level_above_the_conduction_edge_eV": 1.215, "absorption_edge's_rise_eV": 1.388, "optical_mass_in_electron_masses": 0.412, "unscreened_plasma_energy_eV": 1.96}, "undoped_with_rigid_bands": {"fermi_level_above_the_conduction_edge_eV": 1.21, "absorption_edge's_rise_eV": 1.403, "optical_mass_in_electron_masses": 0.413, "optical_mass_by_axis": {"across c": 0.442, "along c": 0.366}, "unscreened_plasma_energy_eV": 1.96, "states_at_the_fermi_level_per_eV_cm3": 1.8e+21}}, "band_at_the_fermi_surface": {"slope_over_the_undoped_band's": 0.99, "with_only_the_seven_nearest_put_down_to_the_array": 0.99, "with_the_array's_own_slowing": 0.98, "weight_kept_percent": 98, "on_the_dopant_percent": 0.8, "mostly_in_its_shell": "p", "on_the_replaced_atom_when_undoped_percent": 0.9}, "scattering_potential_for_electrons_eV_ang3": 37.0}, "LAK, a meta-GGA made for gaps and bonding": {"k_mesh": "4×4×4, shifted off Γ", "spin": "It was run without spin.", "outcome": "Each dopant gives 1 free electron to the host's conduction band, or 1.1×10²¹ cm⁻³.", "undoped_gap_eV": 2.197, "gap_change_eV": -0.063, "conduction_edge": {"shift_eV": -0.107, "weight_kept_percent": 99, "on_the_dopant_percent": 0.4}, "valence_edge": {"shift_eV": -0.045, "weight_kept_percent": 97, "on_the_dopant_percent": 0.1}, "free_electrons": {"with_the_dopant": {"fermi_level_above_the_conduction_edge_eV": 1.23, "fermi_level_above_the_valence_edge_eV": 3.364, "absorption_edge's_rise_eV": 1.359, "optical_mass_in_electron_masses": 0.413, "unscreened_plasma_energy_eV": 1.96}, "undoped_in_a_uniform_background": {"gap_change_eV": -0.002, "fermi_level_above_the_conduction_edge_eV": 1.253, "absorption_edge's_rise_eV": 1.443, "optical_mass_in_electron_masses": 0.407, "unscreened_plasma_energy_eV": 1.97}, "undoped_with_rigid_bands": {"fermi_level_above_the_conduction_edge_eV": 1.25, "absorption_edge's_rise_eV": 1.442, "optical_mass_in_electron_masses": 0.408, "optical_mass_by_axis": {"across c": 0.438, "along c": 0.358}, "unscreened_plasma_energy_eV": 1.97, "states_at_the_fermi_level_per_eV_cm3": 1.8e+21}}, "band_at_the_fermi_surface": {"slope_over_the_undoped_band's": 0.99, "with_only_the_seven_nearest_put_down_to_the_array": 0.99, "with_the_array's_own_slowing": 0.98, "weight_kept_percent": 98, "on_the_dopant_percent": 0.8, "mostly_in_its_shell": "p", "on_the_replaced_atom_when_undoped_percent": 0.9}, "scattering_potential_for_electrons_eV_ang3": 43.0}, "agreement": "The methods agree on the number of free carriers. At the undoped lattice the gap narrows in HSE06, r²SCAN, TASK and LAK. Against the rigid bands', the optical mass changes by no more than 8% in HSE06, r²SCAN, TASK and LAK."}, "run_times": ["PBEsol relaxation of a doped cell in VASP, 6 runs (72 atoms): 407 to 893 s each on 8 vCPUs (AMD EPYC).", "r²SCAN relaxation of a doped cell in VASP, 3 runs (72 atoms): 1,451 to 2,669 s each on 32 vCPUs (AMD EPYC).", "r²SCAN bands of the doped cell in VASP (72 atoms): 674 s on 32 vCPUs (AMD EPYC).", "r²SCAN stress of the doped cell in VASP (72 atoms): 1,394 s on 32 vCPUs (AMD EPYC).", "r²SCAN stress of the undoped cell in VASP (72 atoms): 1,057 s on 32 vCPUs (AMD EPYC).", "r²SCAN bands of the undoped cell in VASP (72 atoms): 1,164 s on 32 vCPUs (AMD EPYC).", "r²SCAN bands of the undoped cell with carriers in a uniform background in VASP (72 atoms): 781 s on 32 vCPUs (AMD EPYC).", "TASK bands of the doped cell in VASP (72 atoms): 896 s on 32 vCPUs (AMD EPYC).", "TASK bands of the undoped cell in VASP (72 atoms): 666 s on 32 vCPUs (AMD EPYC).", "TASK bands of the undoped cell with carriers in a uniform background in VASP (72 atoms): 576 s on 32 vCPUs (AMD EPYC).", "LAK bands of the doped cell in VASP (72 atoms): 956 s on 32 vCPUs (Intel Xeon).", "LAK bands of the undoped cell in VASP (72 atoms): 1,071 s on 32 vCPUs (Intel Xeon).", "LAK bands of the undoped cell with carriers in a uniform background in VASP (72 atoms): 673 s on 32 vCPUs (AMD EPYC).", "HSE06 bands of the doped cell in VASP (72 atoms): 7,747 s on 32 vCPUs (AMD EPYC).", "HSE06 bands of the undoped cell in VASP (72 atoms): 6,934 s on 32 vCPUs (AMD EPYC).", "HSE06 bands of the undoped cell with carriers in a uniform background in VASP (72 atoms): 5,970 s on 32 vCPUs (AMD EPYC)."]}